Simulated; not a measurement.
{"formula": "La2Ir4Sn3Ge", "space_group": "P-4m2", "property": "electric field gradients and quadrupole couplings", "method": {"name": "r²SCAN", "program": "dft", "known_error": "These runs use's own PAW data, which differ from the ground state's."}, "notes": ["The gradients are for atoms at rest. Vzz is the tensor's principal value of largest size. A coupling is the size of eQVzz/h, for the isotope's tabulated quadrupole moment Q (Stone, IAEA, INDC(NDS)-0833, 2021). A site's number counts its element's sites in the structure's order.", "Spin–orbit coupling is left out, which can move the gradients at and beside Ir and Sn. In our tests it moved some heavy elements' by next to nothing, and Bi's in Bi₂Se₃ by over half."], "caution": "Some of these results are doubtful; see the notes after them.", "structure": {"cell": {"a": 4.461, "c": 10.665}, "sites": [["La", "2g", 0, 0.5, 0.2575], ["Ir", "1a", 0, 0, 0], ["Ir", "1b", 0.5, 0.5, 0], ["Ir", "2g", 0, 0.5, 0.623], ["Sn", "1c", 0.5, 0.5, 0.5], ["Sn", "2g", 0, 0.5, 0.8672], ["Ge", "1d", 0, 0, 0.5]], "relaxed_in": "r²SCAN", "starting_structure": "a calculated one from the Alexandria database"}, "values": {"sites": {"La": {"Vzz_1e21_V_per_m2": 4.06, "asymmetry": 0.18, "isotope": "139La", "quadrupole_coupling_size_MHz": 20.2, "highest_NQR_line_MHz": 4.31}, "Ir1": {"Vzz_1e21_V_per_m2": 3.1, "asymmetry": 0.0, "Vzz_axis": "along c", "isotope": "191Ir", "quadrupole_coupling_size_MHz": 61.1, "highest_NQR_line_MHz": 30.6}, "Ir2": {"Vzz_1e21_V_per_m2": 2.86, "asymmetry": 0.0, "Vzz_axis": "along c", "isotope": "191Ir", "quadrupole_coupling_size_MHz": 56.3, "highest_NQR_line_MHz": 28.2}, "Ir3": {"Vzz_1e21_V_per_m2": -4.35, "asymmetry": 0.52, "Vzz_axis": "along c (towards a neighbouring Sn)", "isotope": "191Ir", "quadrupole_coupling_size_MHz": 85.8, "highest_NQR_line_MHz": 44.8}, "Sn1": {"Vzz_1e21_V_per_m2": -8.26, "asymmetry": 0.0}, "Sn2": {"Vzz_1e21_V_per_m2": -7.7, "asymmetry": 0.05}, "Ge": {"Vzz_1e21_V_per_m2": -4.24, "asymmetry": 0.0, "isotope": "73Ge", "quadrupole_coupling_size_MHz": 20.1, "highest_NQR_line_MHz": 3.35}}}, "ground_state": {"method": "r²SCAN", "program": "dft", "energy_above_hull_meV_per_atom": 50, "magnetic_order": "none"}, "notes_on_the_results": {"notes": ["By Löwdin's projections in the DFT code, Ir1's d orbitals hold 8.18 electrons, and dxy + dx²−y² − (dxz + dyz)/2 − dz² is −0.18, with z along the axis of Vzz; Ir2's d orbitals hold 8.17 electrons, and dxy + dx²−y² − (dxz + dyz)/2 − dz² is −0.16, with z along the axis of Vzz; Ir3's d orbitals hold 8.20 electrons, and dxy + dx²−y² − (dxz + dyz)/2 − dz² is −0.09, with z along the axis of Vzz. These counts move charge from anions to cations, so they compare only between sites with like neighbours, and to about 0.03 electron. A positive imbalance makes Vzz more positive, but uneven p orbitals, which aren't counted, often outweigh it.", "The gradient at Ir1, Ir2 and Ir3 is less sure than the known error says.", "At La, Sn1, Sn2 and Ge, a coarser mesh of k-points may change the gradient by up to a quarter, or by 0.04 × 10²¹ V/m² where it is small."]}, "run_times": {"this_property": ["r²SCAN single point with electric field gradients (10 atoms, 1,960 k-points): 3.6 min on 4 vCPUs (Intel Xeon).", "r²SCAN single point with electric field gradients on a coarser k-mesh as a check (10 atoms, 864 k-points): 57 s on 4 vCPUs (Intel Xeon).", "r²SCAN single point (10 atoms, 432 k-points): 37 s on 4 vCPUs (AMD EPYC).", "Together these used 21 vCPU-minutes."]}}